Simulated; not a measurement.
{"formula": "MgPd4Ga2Al", "space_group": "R-3m", "property": "plasma frequency and Fermi velocity", "method": {"name": "r²SCAN", "program": "The DFT code and BoltzTraP2 26.3.1", "known_error": "In our tests on 28 metals, its plasma frequencies missed the measured ones by 13% in the median and were mostly too high, most of all in the magnets Fe and FeSn, at 1.7 and 2.6 times the measured."}, "notes": ["BoltzTraP2 interpolated the bands from 3818 irreducible k-points. The sums over the Fermi surface are at 300 K, without spin–orbit coupling. The plasma frequency is Drude's, unscreened. All electrons are taken to have one mean free path λ, which isn't calculated. Correlations that make electrons heavier are left out."], "structure": {"cell": {"a": 4.354, "c": 21.422}, "sites": [["Mg", "3a", 0, 0, 0], ["Pd", "6c", 0, 0, 0.1293], ["Pd", "6c", 0, 0, 0.3814], ["Ga", "6c", 0, 0, 0.2531], ["Al", "3b", 0, 0, 0.5]], "relaxed_in": "r²SCAN", "starting_structure": "a calculated one from the Alexandria database"}, "values": {"plasma_frequency_eV": 6.84, "rms_fermi_velocity_1e5_m_per_s": 9.19, "resistivity_times_mean_free_path_1e-16_ohm_m2": 10.3, "lowest_plasma_frequency_eV": 5.73, "highest_plasma_frequency_eV": 7.33, "resistivity_times_mean_free_path_along_best_axis_1e-16_ohm_m2": 9.14, "resistivity_times_mean_free_path_along_worst_axis_1e-16_ohm_m2": 13.9}, "ground_state": {"method": "r²SCAN", "program": "dft", "energy_above_hull_meV_per_atom": 19, "magnetic_order": "none"}, "notes_on_the_results": {"notes": ["The plasma frequency is 7.33 eV in the ab plane and 5.73 along c, with a root mean square of 6.84. On their own k-mesh, these sums have 0.31 states per eV and atom at the Fermi level.", "The resistivity times λ is 9.14 × 10⁻¹⁶ Ω m² in the ab plane and 13.9 along c, with a harmonic mean of 10.3."]}, "run_times": {"this_property": ["r²SCAN single point with band energies, 2 runs (8 atoms, 400 k-points): 15 s (bands at 88 k-points) and 25 s (bands at 169 k-points) on 4 vCPUs (AMD EPYC).", "r²SCAN single point with band energies, 9 runs (8 atoms, 400 k-points): from 11 s (bands at 320 k-points) to 20 s (bands at 1,248 k-points) on 16 vCPUs (AMD EPYC), summing to 2.3 min.", "BoltzTraP2, band interpolation and Boltzmann transport, 4 runs (8 atoms, 5 bands): from 10 s (512 irreducible k-points) to 16 s (1,248 irreducible k-points) on 4 vCPUs (AMD EPYC), summing to 51 s.", "BoltzTraP2, band interpolation and Boltzmann transport (8 atoms, 5 bands, 3,818 irreducible k-points): 1.8 min on 32 vCPUs (Intel Xeon).", "Together these used 1.7 vCPU-hours."]}}